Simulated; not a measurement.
{"material": "amorphous Ta₂O₅", "defect": "interstitial Cl", "method": "These results are calculated by density functional theory, in the hybrid HSE06 unless a key names another functional. The film is modelled by 6 periodic cells, with no surface, which were chosen from 8 for a low energy and a wide gap. First the learned potential PET-MAD-S 1.6 quenched them from the melt at about 70 K/ps, with springs to keep hot anions from pairing. r²SCAN then aged each by keeping whichever of over 100 local disturbances lowered it, and r²SCAN+rVV10 relaxed it to zero stress. Plain r²SCAN then relaxed its atoms once more. Each site is a random hollow of a cell. The film only relaxes about the defect, and isn't melted or annealed with it, so an impurity that was there during growth may be bonded otherwise. The search can move the defect by a bond or more, and to another place at each charge. Our plane-wave PAW DFT code relaxed each charge at fixed volume and spin, first in r²SCAN (500 eV) from distorted starts and from the neighbouring charges' structures, and then in HSE06 (450 eV) from the best of those, at Γ. Spin–orbit coupling and zero-point motion are left out. Charged cells have Kumagai and Oba's correction, and vertical levels that of Gake et al., both in our own code, with the film's dielectric constants from perturbation theory in r²SCAN, at Γ in one to three of its cells.", "known_error": "In our tests, mostly on vacancies, H and main-group guests in oxides and nitrides, a site's thermodynamic level in HSE06 moved by 0.05 eV in VASP at the same structures (root mean square), by 0.2 in a cell four times as large, and by 0.2 with 60% more starts, which moved a mean of six sites by 0.1. Most hardly moved, and a few by 1 eV or more. Those starts moved HSE06's vertical levels by 0.4 eV, and formation energies in both HSE06 and r²SCAN by 0.2, apart from two sites in Si₃N₄. Where we compared them, HSE06's gaps of such cells lay from about 1.5 eV under measured ones (SiO₂ and AlN) to about 1 over (Nb₂O₅), so whether a level near an edge is in a real film's gap isn't settled.", "check_against_measurements": "In HSE06, eleven vertical levels in amorphous oxides were 0.9 eV from measured absorption, photoemission and detrapping energies (root mean square), which misses our bar of 0.6, though an absorption also has the attraction that these leave out. The error in a change was 1.2 eV, against 2.1 for predicting none. HSE06's thermodynamic levels in two silicate glasses failed against redox potentials in melts: under 80% of pairs were in order, and changes were worse than predicting none. A melt compensates each charge and these cells don't, and the errors follow the defect's charge, by about 1 eV for each unit.", "definitions": "A level is the Fermi level at which two relaxed charges are equal in energy, whatever barrier lies between them. A vertical level keeps the atoms of its first charge, and has no attraction between electron and hole. Each method's edges are its own highest filled and lowest empty levels of the same cell with nothing added. They can be tail states, and they and the film's own traps can lie on the miscoordinated atoms that a fast quench leaves. U is the level at which a charge gains an electron less that at which it loses one. It is given only at sites where every carrier is on or beside the defect, so its mean needn't be the difference of the mean levels. A carrier counts as spread if under about half of it lies in a sphere of 15 atoms' volume. So small a cell can't hold a shallow, hydrogen-like state. A state with no unpaired electron is spin-restricted. Each method has its own state of each charge, which is the lowest that it found, except that one with a spread carrier has to be 0.7 eV lower to count, and one with a carrier trapped elsewhere 0.5 eV. Charges that weren't tried can be lower, as the film itself can trap further carriers. A bond is any contact within 0.45 Å of the covalent radii's sum that no third atom bridges at over 80°. Formation energies have the Fermi level at the method's own valence edge, and exchange atoms with Cl₂ molecules. They leave out what the glass itself gained, where undoing the defect shows a gain. An atom's spin or share is that in its Voronoi cell.", "charges_tried": ["+1", "0", "−1"], "site": "4 of 6", "place_angstrom": [0.71, 2.0, 6.67], "the_host_cells_atoms_by_number_of_bonds_in_r2scan": {"O": {"2": 60, "3": 15}, "Ta": {"4": 1, "5": 14, "6": 14, "7": 1}}, "structure_before_relaxing_made_from_the_r2scan_host": {"lattice_angstrom": [[11.385, -0.149, 0.019], [-0.15, 11.592, -0.033], [0.018, -0.032, 11.585]], "positions_angstrom": {"O1": [10.08, 2.67, 7.03], "O2": [6.6, 0.81, 3.03], "O3": [1.36, 6.99, 7.25], "O4": [3.78, 0.42, 7.86], "O5": [0.48, 7.33, 9.8], "O6": [8.26, 4.22, 11.68], "O7": [0.49, 2.14, 9.58], "O8": [6.89, 9.37, 9.47], "O9": [7.6, 3.61, 7.08], "O10": [2.51, 10.36, 0.51], "O11": [4.69, 9.65, 7.81], "O12": [7.02, 8.35, 1.96], "O13": [11.04, 9.82, 5.12], "O14": [7.84, -1.3, 3.63], "O15": [6.18, 9.3, 5.57], "O16": [6.3, 3.47, 1.63], "O17": [4.39, 12.11, 4.33], "O18": [3.3, 6.65, 11.03], "O19": [7.62, 5.57, 5.23], "O20": [2.9, 8.93, 9.8], "O21": [3.16, 3.26, 3.51], "O22": [10.96, 4.2, 2.57], "O23": [5.86, 11.61, 6.14], "O24": [5.0, 9.76, 3.15], "O25": [5.49, 5.91, 6.39], "O26": [0.71, 3.21, 4.6], "O27": [2.99, 5.38, 8.45], "O28": [10.39, 6.23, 0.28], "O29": [1.05, 8.03, 0.74], "O30": [7.23, 1.32, 10.94], "O31": [9.91, 0.61, 10.91], "O32": [1.83, 5.92, 3.08], "O33": [3.13, 7.97, 2.15], "O34": [2.7, 1.44, 5.53], "O35": [10.83, 11.57, 8.2], "O36": [8.93, 3.02, 9.53], "O37": [5.44, 6.15, 1.56], "O38": [9.92, 4.56, 5.12], "O39": [10.57, 9.06, 7.38], "O40": [4.81, 8.71, 12.05], "O41": [4.74, -0.13, -0.85], "O42": [8.76, 2.34, 4.22], "O43": [1.4, 4.73, 10.34], "O44": [5.26, 4.44, 10.68], "O45": [5.44, 7.28, 4.06], "O46": [7.19, 8.03, 7.38], "O47": [10.53, 6.99, 5.65], "O48": [8.61, 5.39, 2.57], "O49": [8.7, 2.24, 1.59], "O50": [7.46, 10.57, 0.38], "O51": [10.63, 3.26, 0.09], "O52": [1.69, 3.47, 1.33], "O53": [5.51, 6.9, 9.08], "O54": [4.97, 2.94, 6.67], "O55": [10.93, 4.89, 8.23], "O56": [8.29, 5.77, 8.56], "O57": [1.56, 8.15, 4.63], "O58": [6.59, 11.63, 8.61], "O59": [1.82, 9.71, 7.11], "O60": [1.99, 11.42, 9.68], "O61": [3.05, 2.33, 10.8], "O62": [9.18, 7.98, 10.01], "O63": [1.12, 0.97, 0.16], "O64": [9.67, 8.7, 1.1], "O65": [7.14, 6.5, 11.04], "O66": [0.72, 9.73, 2.76], "O67": [3.63, 1.03, 1.75], "O68": [6.24, 3.42, 4.28], "O69": [1.26, 0.86, 3.19], "O70": [10.63, 0.6, 5.22], "O71": [8.32, 10.63, 6.8], "O72": [10.82, 6.96, 3.08], "O73": [11.19, 9.85, 10.6], "O74": [8.25, 7.74, 4.51], "O75": [9.77, 11.05, 2.4], "Ta76": [10.14, 10.75, 6.67], "Ta77": [4.39, 1.2, 6.33], "Ta78": [9.17, 4.08, 8.09], "Ta79": [6.02, 10.81, 4.24], "Ta80": [3.07, 0.58, 0.01], "Ta81": [1.41, 4.15, 3.03], "Ta82": [7.3, 2.46, 2.95], "Ta83": [11.18, 10.98, 3.55], "Ta84": [1.27, 3.03, 11.06], "Ta85": [6.26, 4.25, 5.96], "Ta86": [4.24, 5.78, 9.75], "Ta87": [8.92, 2.14, 11.29], "Ta88": [6.42, 4.98, 0.48], "Ta89": [9.8, 4.78, 1.17], "Ta90": [3.02, 1.44, 3.56], "Ta91": [6.43, 11.18, 10.41], "Ta92": [1.08, 5.91, 8.8], "Ta93": [5.16, 7.96, 2.25], "Ta94": [10.33, 2.7, 5.2], "Ta95": [8.29, 9.75, 1.81], "Ta96": [1.19, 7.81, 2.8], "Ta97": [0.49, 8.29, 6.22], "Ta98": [10.72, 8.1, 11.14], "Ta99": [2.96, 10.22, 8.42], "Ta100": [6.54, 9.98, 7.49], "Ta101": [7.51, 7.32, 9.38], "Ta102": [2.94, 8.55, 11.71], "Ta103": [0.22, 0.26, 10.04], "Ta104": [6.63, 7.31, 5.51], "Ta105": [9.4, 6.22, 4.26], "Cl106": [0.71, 2.0, 6.67]}}, "gap_in_hse06_ev": 5.05, "gap_in_r2scan_ev": 3.94, "levels": [{"charges": "+1/0", "above_valence_edge_in_hse06_ev": 2.95, "below_conduction_edge_in_hse06_ev": 2.1, "above_valence_edge_in_r2scan_ev": 1.98}, {"charges": "0/−1", "above_valence_edge_in_hse06_ev": 1.48, "below_conduction_edge_in_hse06_ev": 3.57, "above_valence_edge_in_r2scan_ev": 0.76}, {"charges": "+1/−1", "above_valence_edge_in_hse06_ev": 2.22, "below_conduction_edge_in_hse06_ev": 2.83, "above_valence_edge_in_r2scan_ev": 1.37}], "vertical_levels": [{"from_charge": "0", "to_charge": "+1", "above_valence_edge_in_hse06_ev": -0.2, "below_conduction_edge_in_hse06_ev": 5.25, "notes_on_hse06": ["Here it lies within the valence band."]}, {"from_charge": "0", "to_charge": "−1", "above_valence_edge_in_hse06_ev": 3.58, "below_conduction_edge_in_hse06_ev": 1.48}, {"from_charge": "−1", "to_charge": "0", "above_valence_edge_in_hse06_ev": 0.07, "below_conduction_edge_in_hse06_ev": 4.98}], "u_by_charge_in_hse06_ev": {"0": -1.47}, "states_in_hse06": [{"charge": "+1", "unpaired_electrons": 0, "carriers": "on or beside the defect", "lowest_of_the_charges_tried_at_fermi_levels": "below 2.22 eV", "formation_energy_in_hse06_ev": -1.75, "formation_energy_in_r2scan_ev": -1.19, "correction_included_in_hse06_ev": 0.2, "bonds_of_the_added_Cl": "O at 1.66 Å", "new_bonds_between_anions": ["O7–Cl106 at 1.66 Å"], "unpaired_electrons_tried_in_either_method": [0, 2], "starts": {"HSE06": 1, "r²SCAN": 26}, "largest_force_ev_per_angstrom": 0.021, "relaxed_positions_of_atoms_that_moved_over_0.15_angstrom": {"O1": [9.93, 2.67, 7.0], "O7": [0.62, 2.17, 9.42], "O32": [1.83, 5.93, 3.24], "O52": [1.8, 3.65, 1.33], "Ta84": [1.32, 3.05, 11.21], "Ta103": [0.21, 0.08, 10.08], "Cl106": [1.41, 2.49, 8.0]}}, {"charge": "0", "unpaired_electrons": 1, "carriers": "on or beside the defect", "formation_energy_in_hse06_ev": 1.2, "formation_energy_in_r2scan_ev": 0.79, "bonds_of_the_added_Cl": "Ta at 2.92 Å", "atoms_with_most_spin": [{"atom": "Cl106", "spin": 0.67}, {"atom": "O7", "spin": 0.28, "from_the_added_atom_angstrom": 2.3, "bonds": "Ta at 1.94, Ta at 2.04 Å"}], "unpaired_electrons_tried_in_either_method": [1], "starts": {"HSE06": 1, "r²SCAN": 23}, "largest_force_ev_per_angstrom": 0.034, "relaxed_positions_of_atoms_that_moved_over_0.15_angstrom": {"O1": [9.93, 2.72, 7.01], "O3": [1.2, 6.83, 7.19], "O9": [7.45, 3.62, 7.12], "O27": [3.0, 5.59, 8.5], "O34": [2.66, 1.28, 5.45], "O53": [5.49, 7.02, 9.17], "O55": [10.72, 4.93, 8.39], "O56": [8.14, 5.75, 8.56], "O59": [1.84, 9.56, 7.16], "Cl106": [1.57, 3.13, 7.73]}}, {"charge": "−1", "unpaired_electrons": 0, "lowest_of_the_charges_tried_at_fermi_levels": "above 2.22 eV", "formation_energy_in_hse06_ev": 2.68, "formation_energy_in_r2scan_ev": 1.55, "correction_included_in_hse06_ev": -0.06, "bonds_of_the_added_Cl": "Ta at 2.45, Ta at 3.16 Å", "unpaired_electrons_tried_in_either_method": [0], "starts": {"HSE06": 2, "r²SCAN": 16}, "largest_force_ev_per_angstrom": 0.043, "relaxed_positions_of_atoms_that_moved_over_0.15_angstrom": {"O1": [9.89, 2.75, 7.02], "O5": [0.48, 7.16, 9.75], "O9": [7.41, 3.61, 7.17], "O18": [3.27, 6.65, 11.2], "O22": [11.03, 4.3, 2.43], "O26": [0.63, 3.0, 4.27], "O27": [3.07, 5.62, 8.49], "O36": [8.84, 2.89, 9.55], "O38": [10.03, 4.57, 4.99], "O43": [1.46, 4.66, 10.2], "O53": [5.47, 7.07, 9.21], "O54": [4.88, 2.94, 6.54], "O55": [10.62, 5.0, 8.41], "O56": [8.05, 5.72, 8.59], "O69": [1.32, 0.71, 3.13], "Ta78": [9.03, 4.03, 8.17], "Ta86": [4.22, 5.91, 9.85], "Ta92": [1.05, 5.71, 8.6], "Ta98": [10.78, 7.98, 11.0], "Cl106": [1.39, 3.92, 6.95]}}]}